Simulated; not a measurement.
{"material": "Sr₀.₅Pb₀.₅Sn₀.₅Ti₀.₅O₃/KTaO₃ on KTaO₃(001)", "family": "junctions of perovskite oxides", "design": {"substrate": "KTaO3", "face": "001", "first": "Sr0.5Pb0.5Sn0.5Ti0.5O3", "second": "KTaO3"}, "junction": "Sr₀.₅Pb₀.₅Sn₀.₅Ti₀.₅O₃/KTaO₃ on KTaO₃(001)", "structure": "perovskite", "substrate": "KTaO₃", "face": "(001)", "method": {"program": "dft", "version": "0.2.0 for most permittivities and relaxations of superlattices", "settings": "PAW at 520 eV. Each layer is relaxed in r²SCAN as a strained bulk crystal. Its band edges are those of a dielectric-dependent hybrid, which is PBE0 with its share of exact exchange set once to the inverse of the layer's electronic permittivity in r²SCAN. r²SCAN adds the shifts from a finer k-mesh and from spin–orbit coupling. The potentials at the atoms of an r²SCAN superlattice line up the two layers, whose middles are held while the interfaces relax, and the barriers are the mean of its two interfaces'."}, "check_against_measurements": {"summary": "The barrier for holes was compared with five measured junctions (Schafranek et al., 2011; Treske et al., 2015; Baniecki et al., 2017; Kim et al., 2019; Hoffmann et al., 2026), which are too few for a verdict. Two of the five are photoemission values that their authors think 0.3 and 0.4 eV too small, and two more junctions were left out since laboratories disagree. Its mean error was 0.58 eV in a value, more than the measured values' mean size of 0.34 eV, and 0.43 eV in a change between two junctions, which beats predicting no change (0.73 eV) only through one of the five. Two barriers calculated as 1.1 eV were measured as 0.16 and 0.30 eV, and one calculated as −0.54 eV as 0.15 eV. HSE06, which hadn't been chosen beforehand, did better on the same five, with 0.37 eV in a value and 0.16 eV in a change. The barrier for electrons did worse than predicting no change, with a mean error of 1.2 eV on six junctions, whose values were derived from valence offsets and gaps, or from tunnelling fits that their authors call underestimates (Kim et al., 2017 and 2019; Cho et al., 2021). Alloys and the gaps are unchecked.", "properties": {"barrier for holes": {"bar": "missed, with too few cases, an error in a change of 0.43 eV, against a bar of 0.35 and 0.73 for predicting no change, and an error in a value of 0.58 eV, against a bar of 0.17", "least_change_taken_as_resolved": "0.75 eV"}}, "failed": {"barrier for electrons": "an error in a change of 0.83 eV, against a bar of 0.13 and 0.27 for predicting no change"}}, "warnings": "An alloy is one small ordered cell, the interfaces are undoped, and the atoms don't vibrate. Whether a layer could be grown, or would relax its strain, separate or take another structure, is untested. Each bulk layer keeps a centre of inversion, so a ferroelectric is calculated unpolarised. The superlattice's free planes can polarise. In five junctions with a titanate, barring their moves in the plane changed the r²SCAN line-up by up to 0.05 eV. Relaxed in the DFT code's r²SCAN, eleven alloys' lattice constants lay from 0.1% below to 0.8% above the interpolated ones, so an alloy's strains can be out by that much. Two B cations in equal amounts are in rock-salt order, whose gap may be far from a random alloy's. The layers share an AO plane at one interface and a BO₂ plane at the other, and the barriers are the mean of the two. Those planes leave no charge even where the cations' valences differ, so any electron gas is left out.", "definitions": "The barrier for electrons is the second layer's conduction edge less the first's, and that for holes is the first's valence edge less the second's. Of the four methods, the last is the result, and the only one that the check against measurements speaks of. The substrate only sets the lattice in the plane. Strain is positive under tension, against a lattice that in an alloy is interpolated linearly between calculated ones.", "barriers_from_the_first_layer_into_the_second_eV": {"r²SCAN": {"electrons": -0.776, "holes": 0.561}, "HSE06": {"electrons": -0.896, "holes": 0.787}, "dielectric-dependent hybrid": {"electrons": -0.804, "holes": 0.837}, "that hybrid with spin–orbit coupling": {"electrons": -0.887, "holes": 0.846}}, "calculated_alignment": "staggered (type II)", "layers": [{"material": "Sr₀.₅Pb₀.₅Sn₀.₅Ti₀.₅O₃", "is_an_ordered_model_of_an_alloy": true, "strains_along_the_cell_vectors_in_the_plane_percent": [0.02, 0.02], "principal_strains_in_the_plane_percent": [0.02, 0.02], "strain_along_the_growth_percent": -0.11, "mean_bonds_A": {"Sn–O": 2.056, "Ti–O": 1.965}, "mean_B_O_B_angles_degrees": {"in the plane": 166.1, "across the plane": 164.2}, "electronic_permittivity_r2scan": 5.38, "share_of_exact_exchange": 0.186, "orbitals_of_the_edges_r2scan": {"valence": {"O 2p": 0.718, "Pb 6s": 0.272}, "conduction": {"O 2s": 0.086, "O 2p": 0.047, "Sn 5s": 0.088, "Ti 3d": 0.687, "Pb 6p": 0.089}}, "gap_eV": {"r²SCAN": 2.841, "HSE06": 3.688, "dielectric-dependent hybrid": 3.889, "that hybrid with spin–orbit coupling": 3.815}, "structure_before_relaxing_A": {"symbols": ["O", "O", "O", "O", "O", "O", "O", "O", "O", "O", "O", "O", "Sn", "Ti", "Ti", "Sn", "Sr", "Pb", "Sr", "Pb"], "cell": [[5.643, 0.0, 0.0], [0.0, 5.643, 0.0], [0.0, 0.0, 7.979151]], "positions": [[1.269675, 1.551825, -0.199454], [4.091175, 1.269675, 0.199454], [1.551825, 4.373325, -0.199454], [4.373325, 4.091175, 0.199454], [0.282186, 0.0, 1.994788], [2.539314, 2.8215, 1.994788], [1.269675, 1.551825, 4.189029], [4.091175, 1.269675, 3.790122], [1.551825, 4.373325, 4.189029], [4.373325, 4.091175, 3.790122], [-0.282186, 0.0, 5.984364], [3.103686, 2.8215, 5.984364], [0.0, 0.0, 0.0], [2.8215, 2.8215, 0.0], [0.0, 0.0, 3.989576], [2.8215, 2.8215, 3.989576], [2.8215, 0.0, 1.994788], [0.0, 2.8215, 1.994788], [2.8215, 0.0, 5.984364], [0.0, 2.8215, 5.984364]]}, "structure_after_relaxing_A": {"symbols": ["O", "O", "O", "O", "O", "O", "O", "O", "O", "O", "O", "O", "Sn", "Ti", "Ti", "Sn", "Sr", "Pb", "Sr", "Pb"], "cell": [[5.643, 0.0, 0.0], [-0.0, 5.643, 0.0], [-0.013335, -0.003114, 7.970934]], "positions": [[1.361889, 1.508075, 7.73567], [4.094411, 1.3373, 0.173232], [1.535253, 4.302585, 7.797702], [4.267775, 4.13181, 0.235264], [0.271703, 0.055407, 2.039568], [2.547922, 2.799636, 1.946653], [1.29703, 1.452709, 4.222734], [4.15016, 1.270203, 3.813197], [1.479504, 4.369683, 4.157737], [4.332635, 4.187176, 3.7482], [5.357961, -0.058522, 5.931366], [3.081743, 2.840249, 6.024282], [0.0, 0.0, -0.0], [2.8215, 2.8215, 0.0], [-0.006668, -0.001557, 3.985467], [2.814832, 2.819943, 3.985467], [2.829709, -0.052076, 1.990942], [-0.034966, 2.774934, 1.993145], [2.799955, 0.048961, 5.979992], [0.021631, 2.864952, 5.977789]]}}, {"material": "KTaO₃", "is_an_ordered_model_of_an_alloy": false, "strains_along_the_cell_vectors_in_the_plane_percent": [0.0, 0.0], "principal_strains_in_the_plane_percent": [0.0, 0.0], "strain_along_the_growth_percent": -0.0, "mean_bonds_A": {"Ta–O": 1.995}, "mean_B_O_B_angles_degrees": {"in the plane": 180.0, "across the plane": 180.0}, "electronic_permittivity_r2scan": 4.91, "share_of_exact_exchange": 0.204, "orbitals_of_the_edges_r2scan": {"valence": {"O 2p": 1.0}, "conduction": {"Ta 5d": 1.0}}, "gap_eV": {"r²SCAN": 2.626, "HSE06": 3.579, "dielectric-dependent hybrid": 3.922, "that hybrid with spin–orbit coupling": 3.775}, "structure_before_relaxing_A": {"symbols": ["O", "O", "O", "O", "O", "O", "O", "O", "O", "O", "O", "O", "Ta", "Ta", "Ta", "Ta", "K", "K", "K", "K"], "cell": [[5.643, 0.0, 0.0], [0.0, 5.643, 0.0], [0.0, 0.0, 7.98]], "positions": [[1.269675, 1.551825, -0.19951], [4.091175, 1.269675, 0.19951], [1.551825, 4.373325, -0.19951], [4.373325, 4.091175, 0.19951], [0.282136, 0.0, 1.995], [2.539364, 2.8215, 1.995], [1.269675, 1.551825, 4.18951], [4.091175, 1.269675, 3.79049], [1.551825, 4.373325, 4.18951], [4.373325, 4.091175, 3.79049], [-0.282136, 0.0, 5.985], [3.103636, 2.8215, 5.985], [0.0, 0.0, 0.0], [2.8215, 2.8215, 0.0], [0.0, 0.0, 3.99], [2.8215, 2.8215, 3.99], [2.8215, 0.0, 1.995], [0.0, 2.8215, 1.995], [2.8215, 0.0, 5.985], [0.0, 2.8215, 5.985]]}, "structure_after_relaxing_A": {"symbols": ["O", "O", "O", "O", "O", "O", "O", "O", "O", "O", "O", "O", "Ta", "Ta", "Ta", "Ta", "K", "K", "K", "K"], "cell": [[5.643, 0.0, 0.0], [0.0, 5.643, 0.0], [0.0, 0.0, 7.979833]], "positions": [[1.410542, 1.410984, 7.979311], [4.232042, 1.410516, 0.000522], [1.410958, 4.232484, 7.979311], [4.232458, 4.232016, 0.000522], [0.000791, -5.2e-05, 1.994958], [2.820709, 2.821448, 1.994958], [1.410542, 1.410984, 3.990439], [4.232042, 1.410516, 3.989395], [1.410958, 4.232484, 3.990439], [4.232458, 4.232016, 3.989395], [5.642209, 5.2e-05, 5.984875], [2.822291, 2.821552, 5.984875], [0.0, -0.0, 0.0], [2.8215, 2.8215, 0.0], [0.0, -0.0, 3.989917], [2.8215, 2.8215, 3.989917], [2.821659, -0.000217, 1.994958], [-0.000159, 2.821283, 1.994958], [2.821341, 0.000217, 5.984875], [0.000159, 2.821717, 5.984875]]}}], "superlattice": {"thicknesses_A": {"KTaO₃": 21.9, "Sr₀.₅Pb₀.₅Sn₀.₅Ti₀.₅O₃": 25.9}, "atoms_held": [1, 3, 6, 8, 11, 14, 17, 20, 23, 26, 29, 31, 34, 36, 39, 42, 45, 48, 51, 53, 56, 59, 63, 66, 70, 73, 76, 79, 82, 85, 89, 92, 95, 98, 102, 105, 108, 111, 115, 118], "structure_before_relaxing_A": {"symbols": ["O", "O", "O", "O", "O", "O", "O", "O", "O", "O", "O", "O", "O", "O", "O", "O", "O", "O", "O", "O", "O", "O", "O", "O", "O", "O", "O", "O", "O", "O", "O", "O", "O", "Ta", "Ta", "Ta", "Ta", "Ta", "Ta", "Ta", "Ta", "Ta", "Ta", "Ta", "K", "K", "K", "K", "K", "K", "K", "K", "K", "K", "K", "O", "O", "O", "O", "O", "O", "O", "O", "O", "O", "O", "O", "O", "O", "O", "O", "O", "O", "O", "O", "O", "O", "O", "O", "O", "O", "O", "O", "O", "O", "O", "O", "O", "O", "O", "O", "O", "O", "O", "Sn", "Sn", "Sn", "Ti", "Ti", "Ti", "Ti", "Ti", "Ti", "Ti", "Sn", "Sn", "Sn", "Sr", "Sr", "Sr", "Pb", "Pb", "Pb", "Sr", "Sr", "Sr", "Sr", "Pb", "Pb", "Pb"], "cell": [[5.643, 0.0, 0.0], [0.0, 5.643, 0.0], [-0.043339, -0.01012, 47.850076]], "positions": [[1.367203, 1.400864, 47.849554], [1.410542, 1.410984, 7.979311], [1.410542, 1.410984, 15.959144], [4.232042, 1.410516, 7.980355], [4.232042, 1.410516, 15.960188], [1.367619, 4.222364, 47.849554], [1.410958, 4.232484, 7.979311], [1.410958, 4.232484, 15.959144], [4.232458, 4.232016, 7.980355], [4.232458, 4.232016, 15.960188], [0.000791, -5.2e-05, 1.994958], [0.000791, -5.2e-05, 9.974791], [0.000791, -5.2e-05, 17.954624], [2.820709, 2.821448, 1.994958], [2.820709, 2.821448, 9.974791], [2.820709, 2.821448, 17.954624], [1.410542, 1.410984, 3.990439], [1.410542, 1.410984, 11.970272], [1.410542, 1.410984, 19.950105], [4.232042, 1.410516, 3.989395], [4.232042, 1.410516, 11.969228], [4.232042, 1.410516, 19.949061], [1.410958, 4.232484, 3.990439], [1.410958, 4.232484, 11.970272], [1.410958, 4.232484, 19.950105], [4.232458, 4.232016, 3.989395], [4.232458, 4.232016, 11.969228], [4.232458, 4.232016, 19.949061], [-0.000791, 5.2e-05, 5.984875], [-0.000791, 5.2e-05, 13.964708], [2.822291, 2.821552, 5.984875], [2.822291, 2.821552, 13.964708], [2.822291, 2.821552, 21.944541], [-0.0, -0.0, -0.0], [-0.0, -0.0, 7.979833], [-0.0, -0.0, 15.959666], [2.8215, 2.8215, 7.979833], [2.8215, 2.8215, 15.959666], [-0.0, -0.0, 3.989917], [-0.0, -0.0, 11.96975], [-0.0, -0.0, 19.949583], [2.8215, 2.8215, 3.989917], [2.8215, 2.8215, 11.96975], [2.8215, 2.8215, 19.949583], [2.821659, -0.000217, 1.994958], [2.821659, -0.000217, 9.974791], [2.821659, -0.000217, 17.954624], [-0.000159, 2.821283, 1.994958], [-0.000159, 2.821283, 9.974791], [-0.000159, 2.821283, 17.954624], [2.821341, 0.000217, 5.984875], [2.821341, 0.000217, 13.964708], [0.000159, 2.821717, 5.984875], [0.000159, 2.821717, 13.964708], [0.000159, 2.821717, 21.944541], [1.371891, 1.510411, 23.70201], [1.358556, 1.507297, 31.672944], [1.345221, 1.504183, 39.643878], [4.091078, 1.336522, 24.110506], [4.077743, 1.333408, 32.08144], [4.064408, 1.330294, 40.052374], [4.094411, 1.3373, 0.173232], [1.545255, 4.304921, 23.764042], [1.53192, 4.301807, 31.734976], [1.518585, 4.298693, 39.70591], [4.264442, 4.131032, 24.172538], [4.251107, 4.127918, 32.143472], [4.237772, 4.124804, 40.114406], [4.267775, 4.13181, 0.235264], [0.26837, 0.054629, 25.976842], [0.255035, 0.051515, 33.947776], [0.2417, 0.048401, 41.91871], [2.544589, 2.798858, 25.883927], [2.531254, 2.795744, 33.854861], [2.517919, 2.79263, 41.825795], [1.293697, 1.451931, 28.160008], [1.280362, 1.448817, 36.130942], [1.267027, 1.445703, 44.101876], [4.146827, 1.269425, 27.750471], [4.133492, 1.266311, 35.721405], [4.120157, 1.263197, 43.692339], [1.476171, 4.368905, 28.095011], [1.462836, 4.365791, 36.065945], [1.449501, 4.362677, 44.036879], [4.329302, 4.186398, 27.685474], [4.315967, 4.183284, 35.656408], [4.302632, 4.18017, 43.627342], [5.367963, 5.586814, 21.897706], [5.354628, 5.5837, 29.86864], [5.341293, 5.580586, 37.839574], [5.327958, 5.577472, 45.810508], [3.07841, 2.839471, 29.961556], [3.065075, 2.836357, 37.93249], [3.05174, 2.833243, 45.903424], [-0.003333, -0.000778, 23.937274], [-0.016668, -0.003892, 31.908208], [-0.030003, -0.007006, 39.879142], [2.818167, 2.820722, 23.937274], [2.804832, 2.817608, 31.908208], [2.791497, 2.814494, 39.879142], [2.8215, 2.8215, -0.0], [-0.010001, -0.002335, 27.922741], [-0.023336, -0.005449, 35.893675], [-0.036671, -0.008563, 43.864609], [2.811499, 2.819165, 27.922741], [2.798164, 2.816051, 35.893675], [2.784829, 2.812937, 43.864609], [2.826376, 5.590146, 25.928216], [2.813041, 5.587032, 33.89915], [2.799706, 5.583918, 41.870084], [5.604701, 2.774156, 25.930419], [5.591366, 2.771042, 33.901353], [5.578031, 2.767928, 41.872287], [2.809957, 0.051297, 21.946332], [2.796622, 0.048183, 29.917266], [2.783287, 0.045069, 37.8882], [2.769952, 0.041955, 45.859134], [0.018298, 2.864174, 29.915063], [0.004963, 2.86106, 37.885997], [-0.008372, 2.857946, 45.856931]]}, "structure_after_relaxing_A": {"symbols": ["O", "O", "O", "O", "O", "O", "O", "O", "O", "O", "O", "O", "O", "O", "O", "O", "O", "O", "O", "O", "O", "O", "O", "O", "O", "O", "O", "O", "O", "O", "O", "O", "O", "Ta", "Ta", "Ta", "Ta", "Ta", "Ta", "Ta", "Ta", "Ta", "Ta", "Ta", "K", "K", "K", "K", "K", "K", "K", "K", "K", "K", "K", "O", "O", "O", "O", "O", "O", "O", "O", "O", "O", "O", "O", "O", "O", "O", "O", "O", "O", "O", "O", "O", "O", "O", "O", "O", "O", "O", "O", "O", "O", "O", "O", "O", "O", "O", "O", "O", "O", "O", "Sn", "Sn", "Sn", "Ti", "Ti", "Ti", "Ti", "Ti", "Ti", "Ti", "Sn", "Sn", "Sn", "Sr", "Sr", "Sr", "Pb", "Pb", "Pb", "Sr", "Sr", "Sr", "Sr", "Pb", "Pb", "Pb"], "cell": [[5.643, 0.0, 0.0], [0.0, 5.643, 0.0], [-0.043339, -0.01012, 47.850076]], "positions": [[1.383068, 1.350166, 47.744807], [1.410542, 1.410984, 7.979311], [1.408577, 1.409564, 15.950425], [4.232042, 1.410516, 7.980355], [4.233893, 1.409762, 15.964178], [1.388252, 4.19414, 47.738525], [1.410958, 4.232484, 7.979311], [1.408487, 4.233566, 15.953549], [4.232458, 4.232016, 7.980355], [4.234071, 4.233266, 15.967428], [0.039666, -0.015241, 1.993935], [0.000791, -5.2e-05, 9.974791], [0.022535, 0.006248, 17.953502], [2.793661, 2.825609, 1.987983], [2.820709, 2.821448, 9.974791], [2.797338, 2.816689, 17.948049], [1.410429, 1.412555, 3.994022], [1.410542, 1.410984, 11.970272], [1.434859, 1.385976, 20.015274], [4.23899, 1.412827, 3.972225], [4.232042, 1.410516, 11.969228], [4.218471, 1.395528, 19.935103], [1.412505, 4.237861, 4.000404], [1.410958, 4.232484, 11.970272], [1.430242, 4.253274, 19.995288], [4.236184, 4.238533, 3.978209], [4.232458, 4.232016, 11.969228], [4.216202, 4.250298, 19.917755], [-0.003664, 0.002112, 5.985354], [-0.000791, 5.2e-05, 13.964708], [2.828146, 2.821051, 5.985038], [2.822291, 2.821552, 13.964708], [2.901029, 2.846365, 21.905663], [-0.006152, 0.091618, 0.038545], [0.0, 0.0, 7.979833], [0.005038, 0.001067, 15.945012], [2.8215, 2.8215, 7.979833], [2.823289, 2.82175, 15.967242], [0.005406, 0.005853, 4.005911], [0.0, 0.0, 11.96975], [0.007821, -0.003032, 19.932121], [2.822605, 2.828784, 3.962498], [2.8215, 2.8215, 11.96975], [2.840379, 2.820843, 19.978023], [2.824075, 0.023883, 1.987858], [2.821659, -0.000217, 9.974791], [2.825218, 0.000102, 17.934219], [0.005419, 2.846097, 1.978501], [-0.000159, 2.821283, 9.974791], [0.004883, 2.821335, 17.948223], [2.82395, 0.002293, 5.982312], [2.821341, 0.000217, 13.964708], [0.000736, 2.823453, 5.981923], [0.000159, 2.821717, 13.964708], [-0.000583, 2.822926, 22.011974], [1.500968, 1.402764, 23.80531], [1.358556, 1.507297, 31.672944], [1.347898, 1.497607, 39.667249], [4.164886, 1.392662, 24.022913], [4.077743, 1.333408, 32.08144], [4.049798, 1.315685, 40.042427], [4.231623, 1.373457, 0.013768], [1.525544, 4.254376, 23.847857], [1.53192, 4.301807, 31.734976], [1.512763, 4.291651, 39.72311], [4.220326, 4.198168, 24.096438], [4.251107, 4.127918, 32.143472], [4.243239, 4.117208, 40.103567], [4.226557, 4.206668, 0.006791], [0.219357, -0.039592, 25.984691], [0.255035, 0.051515, 33.947776], [0.192465, -0.0706, 41.926254], [2.650811, 2.781664, 25.888189], [2.531254, 2.795744, 33.854861], [2.563723, 2.798983, 41.841954], [1.304374, 1.421218, 28.133082], [1.280362, 1.448817, 36.130942], [1.2451, 1.429238, 44.027125], [4.134396, 1.23847, 27.784941], [4.133492, 1.266311, 35.721405], [4.078965, 1.177333, 43.77318], [1.476328, 4.348103, 28.093951], [1.462836, 4.365791, 36.065945], [1.481034, 4.365127, 44.026216], [4.344404, 4.145721, 27.697717], [4.315967, 4.183284, 35.656408], [4.35761, 4.093717, 43.730231], [5.534826, 5.623751, 21.886327], [5.358416, 5.532868, 29.871157], [5.341293, 5.580586, 37.839574], [5.461743, 5.531901, 45.867997], [3.080268, 2.835932, 29.966193], [3.065075, 2.836357, 37.93249], [2.950308, 2.773372, 45.924515], [0.015708, 0.010871, 23.941678], [-0.016668, -0.003892, 31.908208], [-0.033832, 0.004512, 39.87673], [2.775113, 2.80013, 23.969435], [2.804832, 2.817608, 31.908208], [2.799008, 2.804973, 39.883694], [2.835794, 2.928713, 0.046271], [-0.013834, 0.034773, 27.923239], [-0.023336, -0.005449, 35.893675], [-0.010352, 0.029463, 43.869751], [2.805869, 2.814596, 27.933255], [2.798164, 2.816051, 35.893675], [2.781823, 2.794071, 43.888456], [2.813959, 5.624511, 25.909393], [2.813041, 5.587032, 33.89915], [2.794924, 5.584613, 41.886046], [5.533442, 2.935684, 25.890571], [5.591366, 2.771042, 33.901353], [5.592973, 2.911431, 41.88884], [2.846948, -0.007746, 22.033102], [2.791979, 0.050989, 29.919216], [2.783287, 0.045069, 37.8882], [2.782338, 0.053833, 45.906016], [0.002341, 2.936145, 29.900829], [0.004963, 2.86106, 37.885997], [-0.075234, 2.987184, 45.887976]]}}, "run_times": ["r²SCAN relaxation of a strained layer in the DFT code, 4 runs (20 atoms): 20 to 168 s each on 16 vCPUs (AMD EPYC, Intel Xeon).", "r²SCAN bands and permittivity of a strained layer in the DFT code, 2 runs (20 atoms): 50 to 169 s each on 16 vCPUs (AMD EPYC).", "r²SCAN, HSE06, dielectric-dependent hybrid and spin–orbit levels of a strained layer in the DFT code, 2 runs (20 atoms): 105 to 212 s each on 16 vCPUs (AMD EPYC, Intel Xeon).", "r²SCAN relaxation of the superlattice (120 atoms): 655 s on 16 vCPUs (Intel Xeon)."]}